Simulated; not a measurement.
{"formula": "MgCO3", "space_group": "R-3c", "property": "the elastic constants, and the bulk, shear and Young's moduli", "method": {"name": "small strains, starting from the crystal as relaxed in LAK", "program": "VASP 6.6.1", "run_in": "LAK", "as_run": ["VASP strained the relaxed crystal, in LAK."], "by_quantity": ["bulk modulus: LAK, Hill's mean"], "in_general": "The cell is strained slightly along each independent direction, its atoms are relaxed, and the elastic constants are read from the stresses, in the ground state's own method and magnetic order. The moduli are Hill's means for a dense polycrystal at 0 K. They say how a perfect crystal gives at first, and nothing of when it yields or breaks. Our DFT code, VASP or ABINIT gives the forces and stresses, and our own scripts fit the constants to them. Outside our DFT code they also relax the atoms, and they correct VASP's stress for its cutoff."}, "notes": ["VASP strained the relaxed crystal, in LAK."], "values": {"bulk_modulus_in_GPa": 122, "shear_modulus_in_GPa": 74, "Young's_modulus_in_GPa": 185}, "structure": {"cell": {"a": 4.634, "c": 14.975}, "sites": [["Mg", "6b", 0, 0, 0], ["C", "6a", 0, 0, 0.25], ["O", "18e", 0.2777, 0, 0.25]], "relaxed_in": "LAK", "starting_structure": "a measured one from the Crystallography Open Database"}, "notes_on_the_results": {"notes": ["Elastic constants in GPa (atoms relaxed under strains of about 1%, x along a and y in the plane of a and b): C₁₁ = 277, C₁₂ = 78.9, C₁₃ = 63.9, C₃₃ = 169, C₄₄ = 60.6, C₁₄ = 21.2.", "A polycrystal, by Hill's mean: bulk modulus 122 GPa, shear modulus 74.0 GPa, Young's modulus 185 GPa, Poisson's ratio 0.25."]}, "run_times": {"this_calculation": ["The learned potential PET-OMat, finite-difference Hessian to precondition DFT's relaxation, 4 runs (10 atoms): 9 to 10 s each on 4 vCPUs (AMD EPYC), summing to 37 s.", "VASP, LAK relaxation in a fixed cell for the elastic constants, 4 runs (10 atoms, 200 k-points): from 88 s (2 steps) to 2.4 min (3 steps) on 16 vCPUs (AMD EPYC), summing to 7.1 min.", "Together these used 1.9 vCPU-hours."]}}